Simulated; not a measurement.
{"formula": "NiIrCu", "space_group": "Cmcm", "property": "Mössbauer parameters", "of": {"nucleus": "193Ir"}, "method": {"name": "r²SCAN", "program": "dft", "known_error": "These runs use the DFT code's usual PAW data, as the ground state did."}, "notes": ["The hyperfine field rests on the calculated magnetic order, leaves out its orbital and dipolar parts, which can be as large, and isn't given as a value. It has hardly been tested at this nucleus, and may be several times off.", "Spin–orbit coupling is left out, which can move the gradients at and beside Ir. In our tests it moved some heavy elements' by next to nothing, and Bi's in Bi₂Se₃ by over half.", "The gradients are those of the magnetic state, whose order, uneven filling of the orbitals or slight distortion can give a site a gradient or an asymmetry that the structure's symmetry forbids."], "caution": "The crystal's structure or ground state is in some doubt; see the notes after the results.", "structure": {"cell": {"a": 2.645, "b": 13.124, "c": 4.218}, "sites": [["Ni", "4c", 0, 0.1098, 0.25], ["Ir", "4c", 0, 0.4399, 0.25], ["Cu", "4c", 0, 0.7706, 0.25]], "relaxed_in": "r²SCAN", "starting_structure": "a calculated one from the Alexandria database"}, "values": {"sites": {"Ir": {"isomer_shift_mm_per_s": 0.52, "quadrupole_splitting_mm_per_s": 0.21, "Vzz_1e21_V_per_m2": 1.31, "asymmetry": 0.58, "Vzz_axis": "along b", "contact_hyperfine_field_T": null}}}, "ground_state": {"method": "r²SCAN", "program": "dft", "energy_above_hull_meV_per_atom": 95, "magnetic_order": "antiferromagnetic", "kind_of_order_is_decided_in_this_method": false}, "notes_on_the_results": {"notes": ["The parameters are for atoms at rest. Velocities are for the γ ray of 73 keV. The splitting has the sign of eQVzz, for the ground level's tabulated quadrupole moment Q of +751 mb (Stone, IAEA, INDC(NDS)-0833, 2021).", "At Ir the calculation gives a contact hyperfine field of size 23.2 T.", "By Löwdin's projections in the DFT code, Ir's d orbitals hold 8.01 electrons, and dxy + dx²−y² − (dxz + dyz)/2 − dz² is −0.11, with z along the axis of Vzz. These counts move charge from anions to cations, so they compare only between sites with like neighbours, and to about 0.03 electron. A positive imbalance makes Vzz more positive, but uneven p orbitals, which aren't counted, often outweigh it.", "The isomer shift is against Ir metal, from the density at the nucleus by a straight line that is fitted to the measured shifts of 7 sites. So few sites make the known error itself unsure, and five of them are complex ions, which we calculated in salts of our own choice.", "The remaining notes are on the crystal's structure and ground state.", "The magnetic order is undecided, since the lowest states are too close to rank with confidence. DFT often gives a metal weak moments that the real one lacks, so this one's may not be real."]}, "run_times": {"this_property": ["r²SCAN single point with electric field gradients (12 atoms, 1,280 k-points, spin-polarised): 48 s on 16 vCPUs (Intel Xeon).", "r²SCAN single point with electric field gradients on a coarser k-mesh as a check (12 atoms, 624 k-points, spin-polarised): 55 s on 16 vCPUs (Intel Xeon).", "r²SCAN single point (12 atoms, 630 k-points, spin-polarised): 61 s on 16 vCPUs (Intel Xeon).", "Together these used 44 vCPU-minutes."]}}